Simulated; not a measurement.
{"formula": "Tl6BrCl5", "space_group": "C2/m", "property": "refractive index and optical absorption", "method": {"name": "r²SCAN+rVV10 by independent particles, moved to HSE06's gap, without excitons, local fields, phonons or spin–orbit coupling", "program": "dft", "known_error": "In our tests on 54 crystals with direct gaps over 1.2 eV, it missed the refractive index measured below the gap by 3% on average, while Abbe numbers were about a quarter too high, and absorption near the edge was often only half the measured."}, "notes": ["The onsets share the error of HSE06's gap. In our tests on ten halides of Tl or Pb, HSE06 without spin–orbit coupling missed the measured gap by 0.3 eV on average, either way.", "In our tests on five halides of Tl or Pb, HSE06's gap with the coupling was 0.4 to 1.0 eV narrower than the measured one.", "The remaining notes are on the crystal's structure and ground state.", "Without spin–orbit coupling, the gap in r²SCAN+rVV10 of a halide of Tl or Pb is typically about 10% too narrow.", "With spin–orbit coupling a gap in r²SCAN+rVV10 is usually too narrow, so it needn't be nearer the real one than the gap without."], "caution": "Some of these results are doubtful; see the notes after them.", "values": {"refractive_index_at_long_wavelengths": 2.11, "electronic_permittivity": 4.47, "refractive_index_at_589_nm": 2.22, "birefringence_at_long_wavelengths": 0.004, "birefringence_at_589_nm": 0.003, "abbe_number": 13, "onset_of_direct_absorption_at_1_per_μm_eV": 2.98, "onset_above_band_gap_eV": 0.04, "onset_of_direct_absorption_at_10_per_μm_eV": 3.94, "direct_absorption_at_589_nm_per_μm": 0, "efficiency_of_an_ideal_solar_cell_0.5_μm_thick_by_direct_absorption_percent": 4.7}, "structure": {"cell": {"a": 7.804, "b": 13.665, "c": 7.838, "beta": 109.86}, "sites": [["Tl", "4i", 0.2609, 0, 0.7507], ["Tl", "8j", 0.2425, 0.3292, 0.7432], ["Br", "2a", 0, 0, 0], ["Cl", "2d", 0, 0.5, 0.5], ["Cl", "4g", 0, 0.3278, 0], ["Cl", "4h", 0, 0.1583, 0.5]], "relaxed_in": "r²SCAN+rVV10", "starting_structure": "a calculated one from the Alexandria database"}, "ground_state": {"method": "r²SCAN+rVV10", "program": "dft", "energy_above_hull_meV_per_atom": 39, "magnetic_order": "none"}, "notes_on_the_results": {"notes": ["Every transition is moved up by 0.49 eV, which makes the least direct gap 2.95 eV, as in HSE06. That is also its band gap, to within 0.02 eV.", "The transition across r²SCAN+rVV10's least direct gap, at Γ, is allowed: its Kane energy 2|p|²/m is 1.59 eV, as a mean over polarisations.", "The polarisations' onsets lie close together: their spread, from where one reaches 1 per μm to where all do, is 0.03 eV.", "Up to 10 eV, the mean ε₂, smoothed by 0.1 eV, has peaks of 8.8 at 6.2 eV and 4.4 at 7.7 eV.", "Sunlight (AM1.5G) offers 2.2 mA/cm² above the band gap of 2.94 eV, of which a film 500 nm thick on a mirror, with no reflection at its front, absorbs 1.9. With only the radiative loss of a perfect absorber with that gap, a film's efficiency would be 4.7%.", "Spin–orbit coupling, which is left out, narrows the least direct gap by 0.21 eV, and may move the onsets by as much. The Abbe number would be lower, with the edge so near to blue light."]}, "run_times": {"this_property": ["HSE06 single point with band energies (12 atoms, 3×3×3 k-mesh, bands at 2 k-points): 37 s on 16 vCPUs (Intel Xeon).", "r²SCAN+rVV10 single point with independent-particle optics (12 atoms, 40 k-points, 128 bands, k·p interpolation between the k-points): 1.7 min on 4 vCPUs (Intel Xeon).", "r²SCAN+rVV10 single point with independent-particle optics (12 atoms, 40 k-points, 1 k-point for the optics, 24 empty bands): 49 s on 4 vCPUs (Intel Xeon).", "Together these used 20 vCPU-minutes."]}}